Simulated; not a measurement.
{"formula": "Mg2Pt3Sn2", "space_group": "R3m", "property": "electric field gradients and quadrupole couplings", "method": {"name": "r²SCAN", "program": "our DFT code", "known_error": "In our tests on 74 crystals, 83 quadrupole couplings of various elements lay typically 10% from the measured ones, and within 25% four times in five, though small ones can be far off."}, "notes": ["The gradients are for atoms at rest. Vzz is the tensor's principal value of largest size. A coupling is the size of eQVzz/h, for the isotope's tabulated quadrupole moment Q (Stone, IAEA, INDC(NDS)-0833, 2021). A site's number counts its element's sites in the structure's order. The gradients are calculated with harder PAW data than usual, which can change the gradients at elements other than Pt by about a tenth.", "Spin–orbit coupling is left out, which can move the gradients at and beside Pt and Sn. In our tests it moved some heavy elements' by next to nothing, and Bi's in Bi₂Se₃ by over half."], "caution": "Some of these results are doubtful; see the notes after them.", "values": {"sites": {"Mg1": {"Vzz_1e21_V_per_m2": -1.42, "asymmetry": 0.0, "isotope": "25Mg", "quadrupole_coupling_size_MHz": 6.83, "highest_NQR_line_MHz": 2.05}, "Mg2": {"Vzz_1e21_V_per_m2": 1.67, "asymmetry": 0.0, "isotope": "25Mg", "quadrupole_coupling_size_MHz": 8.03, "highest_NQR_line_MHz": 2.41}, "Sn1": {"Vzz_1e21_V_per_m2": 6.36, "asymmetry": 0.0}, "Sn2": {"Vzz_1e21_V_per_m2": -8.31, "asymmetry": 0.0}}}, "structure": {"cell": {"a": 4.511, "c": 22.011}, "sites": [["Mg", "3a", 0, 0, 0], ["Mg", "3a", 0, 0, 0.4924], ["Pt", "3a", 0, 0, 0.1224], ["Pt", "3a", 0, 0, 0.6214], ["Pt", "3a", 0, 0, 0.8707], ["Sn", "3a", 0, 0, 0.2496], ["Sn", "3a", 0, 0, 0.7438]], "relaxed_in": "r²SCAN", "starting_structure": "a calculated one from the Open Quantum Materials Database"}, "ground_state": {"method": "r²SCAN", "program": "our DFT code", "energy_above_hull_meV_per_atom": 42, "magnetic_order": "none"}, "notes_on_the_results": {"notes": ["At Pt1, a coarser mesh of k-points changes the gradient by 23%.", "At Pt2, a coarser mesh of k-points changes the gradient by 6%.", "By Löwdin's projections, Pt1's d orbitals hold 9.27 electrons, and dxy + dx²−y² − (dxz + dyz)/2 − dz² is +0.06, with z along the axis of Vzz; Pt2's d orbitals hold 9.28 electrons, and dxy + dx²−y² − (dxz + dyz)/2 − dz² is −0.05, with z along the axis of Vzz; Pt3's d orbitals hold 9.27 electrons, and dxy + dx²−y² − (dxz + dyz)/2 − dz² is +0.02, with z along the axis of Vzz. These counts move charge from anions to cations, so they compare only between sites with like neighbours, and to about 0.03 electron. A positive imbalance makes Vzz more positive, but uneven p orbitals, which aren't counted, often outweigh it.", "The gradient at Pt1, Pt2 and Pt3 is what is left of large parts that cancel. In our repeats of gradients over 0.3 × 10²¹ V/m² that passed our other checks, our DFT code's and VASP's sizes differed by over a quarter at 3 of 36 sites of Pd and 12 of 55 of Pt.", "At Mg1, Mg2, Sn1 and Sn2, a coarser mesh of k-points may change the gradient by up to a quarter, or by 0.04 × 10²¹ V/m² where it is small."]}, "run_times": {"this_property": ["Our DFT code, r²SCAN single point with electric field gradients (7 atoms, 2,916 k-points, 800 eV cutoff): 36 s on 16 vCPUs (AMD EPYC).", "Our DFT code, r²SCAN single point with electric field gradients (7 atoms, 1,372 k-points, 800 eV cutoff): 65 s on 4 vCPUs (AMD EPYC).", "Our DFT code, r²SCAN single point (7 atoms, 864 k-points): 24 s on 4 vCPUs (AMD EPYC).", "Together these used 16 vCPU-minutes."]}}